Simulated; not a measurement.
{"formula": "HfTi2Ir2In3", "space_group": "Amm2", "property": "electric field gradients and quadrupole couplings", "method": {"name": "r²SCAN", "program": "dft", "known_error": "These runs use's own PAW data, which differ from the ground state's."}, "notes": ["The gradients are for atoms at rest. Vzz is the tensor's principal value of largest size. A coupling is the size of eQVzz/h, for the isotope's tabulated quadrupole moment Q (Stone, IAEA, INDC(NDS)-0833, 2021). A site's number counts its element's sites in the structure's order.", "Spin–orbit coupling is left out, which can move the gradients at and beside Hf, Ir and In. In our tests it moved some heavy elements' by next to nothing, and Bi's in Bi₂Se₃ by over half."], "caution": "Some of these results are doubtful; see the notes after them.", "structure": {"cell": {"a": 3.091, "b": 12.835, "c": 7.405}, "sites": [["Hf", "2a", 0, 0, 0], ["Ti", "4d", 0, 0.2091, 0.3697], ["Ir", "4e", 0.5, 0.1703, 0.0821], ["In", "2b", 0.5, 0, 0.3522], ["In", "4e", 0.5, 0.1191, 0.6956]], "relaxed_in": "r²SCAN", "starting_structure": "a calculated one from the Open Quantum Materials Database"}, "values": {"sites": {"Hf": {"Vzz_1e21_V_per_m2": 30.5, "asymmetry": 0.33, "isotope": "177Hf", "quadrupole_coupling_size_MHz": 2487, "highest_NQR_line_MHz": 527}, "Ti": {"Vzz_1e21_V_per_m2": 5.12, "asymmetry": 0.38, "isotope": "49Ti", "quadrupole_coupling_size_MHz": 30.6, "highest_NQR_line_MHz": 6.46}, "Ir": {"Vzz_1e21_V_per_m2": 15.2, "asymmetry": 0.34, "Vzz_axis": "along a", "isotope": "191Ir", "quadrupole_coupling_size_MHz": 299, "highest_NQR_line_MHz": 152}, "In1": {"Vzz_1e21_V_per_m2": -5.75, "asymmetry": 0.45, "isotope": "115In", "quadrupole_coupling_size_MHz": 107, "highest_NQR_line_MHz": 17.6}, "In2": {"Vzz_1e21_V_per_m2": -9.18, "asymmetry": 0.3, "isotope": "115In", "quadrupole_coupling_size_MHz": 171, "highest_NQR_line_MHz": 28.4}}}, "ground_state": {"method": "r²SCAN", "program": "dft", "energy_above_hull_meV_per_atom": 15, "magnetic_order": "none"}, "notes_on_the_results": {"notes": ["By Löwdin's projections in the DFT code, Ir's d orbitals hold 7.99 electrons, and dxy + dx²−y² − (dxz + dyz)/2 − dz² is +0.12, with z along the axis of Vzz. These counts move charge from anions to cations, so they compare only between sites with like neighbours, and to about 0.03 electron. A positive imbalance makes Vzz more positive, but uneven p orbitals, which aren't counted, often outweigh it.", "The gradient at Ir is less sure than the known error says.", "At Hf, Ti, In1 and In2, a coarser mesh of k-points may change the gradient by up to a quarter, or by 0.04 × 10²¹ V/m² where it is small."]}, "run_times": {"this_property": ["r²SCAN single point with electric field gradients (8 atoms, 2,688 k-points): 2.7 min on 4 vCPUs (Intel Xeon).", "r²SCAN single point with electric field gradients on a coarser k-mesh as a check (8 atoms, 1,360 k-points): 1.9 min on 4 vCPUs (Intel Xeon).", "r²SCAN single point (8 atoms, 600 k-points): 57 s on 4 vCPUs (AMD EPYC).", "Together these used 22 vCPU-minutes."]}}